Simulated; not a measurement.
{"formula": "FeCo7", "space_group": "Immm", "property": "electric field gradients and quadrupole couplings", "method": {"name": "r²SCAN", "program": "dft", "known_error": "In our tests on 74 crystals, none a known magnet or with a U, 83 quadrupole couplings lay typically 10% from the measured ones, but small ones can be far off, and in four salts with nearly degenerate d orbitals Fe's Mössbauer splittings were mostly 1.6 to 3 times too large."}, "notes": ["The gradients are for atoms at rest. Vzz is the tensor's principal value of largest size. A coupling is the size of eQVzz/h, for the isotope's tabulated quadrupole moment Q (Stone, IAEA, INDC(NDS)-0833, 2021). A site's number counts its element's sites in the structure's order.", "The gradients are those of the magnetic state, whose order, uneven filling of the orbitals or slight distortion can give a site a gradient or an asymmetry that the structure's symmetry forbids. Where it makes a site's atoms differ, the largest is given. An NQR line leaves out the hyperfine field of that order, which would split it.", "The remaining notes are on the crystal's structure and ground state.", "r²SCAN puts the magnetic metals Cr, Fe and Co too low in energy beside many of their compounds, so one that has been made can seem unstable, most of all where that element is among its competing phases.", "r²SCAN can give a metal moments that are too large, or that the real one lacks, and can choose the wrong order."], "caution": "Some of these results are doubtful; see the notes after them.", "values": {"sites": {"Fe": {"Vzz_1e21_V_per_m2": -1.06, "asymmetry": 0.91}, "Co1": {"Vzz_1e21_V_per_m2": 1.3, "asymmetry": 0.94, "Vzz_axis": "along c", "isotope": "59Co", "quadrupole_coupling_size_MHz": 13.2, "highest_NQR_line_MHz": 2.56}, "Co2": {"Vzz_1e21_V_per_m2": 0.15, "asymmetry": 0.14, "Vzz_axis": "along c", "isotope": "59Co", "quadrupole_coupling_size_MHz": 1.56, "highest_NQR_line_MHz": 0.334}, "Co3": {"Vzz_1e21_V_per_m2": 1.19, "asymmetry": 0.8, "Vzz_axis": "along b", "isotope": "59Co", "quadrupole_coupling_size_MHz": 12.1, "highest_NQR_line_MHz": 2.42}, "Co4": {"Vzz_1e21_V_per_m2": -0.49, "asymmetry": 0.78, "Vzz_axis": "along b", "isotope": "59Co", "quadrupole_coupling_size_MHz": 4.95, "highest_NQR_line_MHz": 0.992}}}, "structure": {"cell": {"a": 2.806, "b": 3.971, "c": 15.891}, "sites": [["Fe", "2a", 0, 0, 0], ["Co", "2c", 0.5, 0.5, 0], ["Co", "4i", 0, 0, 0.2506], ["Co", "4j", 0.5, 0, 0.1245], ["Co", "4j", 0.5, 0, 0.3739]], "relaxed_in": "r²SCAN", "starting_structure": "a calculated one from the Alexandria database"}, "ground_state": {"method": "r²SCAN", "program": "dft", "energy_above_hull_meV_per_atom": 1, "magnetic_order": "ferromagnetic"}, "notes_on_the_results": {"notes": ["At Co2, a coarser mesh of k-points changes the gradient by 21%.", "By Löwdin's projections, Co1's d orbitals hold 7.76 electrons, and dxy + dx²−y² − (dxz + dyz)/2 − dz² is +0.05, with z along the axis of Vzz; Co3's d orbitals hold 7.74 electrons, and dxy + dx²−y² − (dxz + dyz)/2 − dz² is +0.05, with z along the axis of Vzz; Co4's d orbitals hold 7.71 electrons, and dxy + dx²−y² − (dxz + dyz)/2 − dz² is −0.02, with z along the axis of Vzz. These counts move charge from anions to cations, so they compare only between sites with like neighbours, and to about 0.03 electron. A positive imbalance makes Vzz more positive, but uneven p orbitals, which aren't counted, often outweigh it.", "At Fe, a coarser mesh of k-points may change the gradient by up to a quarter, or by 0.04 × 10²¹ V/m² where it is small.", "Where the asymmetry is near 1, Vzz's sign and axis say little."]}, "run_times": {"this_property": ["r²SCAN single point with electric field gradients, 2 runs (8 atoms, spin-polarised): 74 s (2,160 k-points) and 4.8 min (5,145 k-points) on 16 vCPUs (Intel Xeon).", "r²SCAN single point (8 atoms, 1,200 k-points, spin-polarised): 68 s on 16 vCPUs (Intel Xeon).", "Together these used 1.9 vCPU-hours."]}}